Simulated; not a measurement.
{"formula": "Na6PtGe2", "space_group": "R-3m", "property": "band gap", "method": {"name": "HSE06, without phonons or spin–orbit coupling", "program": "dft", "known_error": "In our tests HSE06 closed several narrow gaps, of up to 0.3 eV, and an optical one of 0.75 eV. A zero can also be false where the real crystal has a lower symmetry."}, "structure": {"cell": {"a": 5.132, "c": 28.503}, "sites": [["Na", "6c", 0, 0, 0.1909], ["Na", "6c", 0, 0, 0.3044], ["Na", "6c", 0, 0, 0.415], ["Pt", "3a", 0, 0, 0], ["Ge", "6c", 0, 0, 0.0836]], "relaxed_in": "r²SCAN", "starting_structure": "a calculated one from the Alexandria database"}, "values": {"band_gap_eV": 0.0, "band_gap_with_spin_orbit_eV": null}, "ground_state": {"method": "r²SCAN", "program": "dft", "energy_above_hull_meV_per_atom": 14, "band_gap_eV": 0.0, "band_gap_with_spin_orbit_eV": 0.0, "magnetic_order": "none"}, "notes_on_the_results": {"notes": ["HSE06 with spin–orbit coupling wasn't run, since so plain a metal would have no gap with it either."]}, "run_times": {"this_property": ["HSE06 single point with band energies (9 atoms, 81 k-points, bands at 4 k-points): 15 s on 16 vCPUs (AMD EPYC)."]}}